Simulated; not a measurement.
{"formula": "Ag2SnGeS4", "space_group": "Pmn2_1", "property": "point defect", "of": {"defect": "Ag vacancy"}, "method": {"name": "r²SCAN supercell at one k-point, searched from several starting structures in PBEsol, corrected for its size, and set against HSE06's band edges", "program": "VASP 6.6.1, with our DFT code for the band edges and the permittivity, and pydefect 0.10.1 for the correction"}, "notes": ["Charges from +1 to −1 were calculated, in a supercell of 64 atoms whose images lie 12.5 Å apart. There, at one mean-value k-point, away from Γ, VASP relaxed eight defect structures with PBEsol, and then, with r²SCAN, the best at each charge that the defect held. A relaxation stops, often at its first step in the second functional, once it is predicted to gain under 4 meV more in the first or 8 meV in the second, and that gain is counted. One that runs out of steps may have up to 50 meV left. The size correction (after Kumagai and Oba) uses a static permittivity of 10 to 25 by axis.", "Only the nearest neighbours are listed, so longer bonds may be left out.", "The remaining notes are on the crystal's structure and ground state.", "r²SCAN puts Cu's and Ag's filled d levels too high, so such a compound's gap is typically 0.6 to 1.1 eV too narrow, and can close."], "values": {"host_band_gap_eV": 2.19, "stable_charges": [0, -1], "transition_levels": [{"charges": "0/-1", "above_valence_band_eV": 0.03, "below_conduction_band_eV": 2.16, "kind": "shallow acceptor"}], "formation_energy_with_fermi_level_at_valence_band_top_eV": {"+1": 1.85, "0": 1.22, "-1": 1.26}, "formation_energy_with_fermi_level_in_mid_gap_eV": 0.16, "growth_for_these_energies": {"favours_the_defect": "most", "chemical_potentials_from_elements_at_0_K_eV": {"Ag": -0.02}, "in_equilibrium_with": ["the phases into which the crystal would decompose, in its place", "solid SnS from the Materials Project", "solid SnGeS₃ from the Materials Project", "solid Ag₂GeS₃ from our own calculations", "solid Sn₂S₃ from the Materials Project"]}, "opposite_growth": {"chemical_potentials_from_elements_at_0_K_eV": {"Ag": 0.0}, "in_equilibrium_with": ["the phases into which the crystal would decompose, in its place", "elemental Ag"], "adds_to_formation_energy_eV": 0.02}}, "structure": {"cell": {"a": 9.177, "b": 6.549, "c": 6.229}, "sites": [["Ag", "4b", 0.2464, 0.2007, 0], ["Sn", "2a", 0, 0.7357, 0.0324], ["Ge", "2a", 0, 0.3385, 0.4964], ["S", "2a", 0, 0.347, 0.1324], ["S", "2a", 0, 0.663, 0.6123], ["S", "4b", 0.2037, 0.1863, 0.5945]], "relaxed_in": "r²SCAN", "starting_structure": "a calculated one from the Alexandria database"}, "ground_state": {"method": "r²SCAN", "program": "our DFT code", "energy_above_hull_meV_per_atom": 11, "magnetic_order": "none"}, "notes_on_the_results": {"notes": ["Aligned by the mean electrostatic potential, HSE06's valence-band top lies 0.27 eV below r²SCAN's, and its conduction-band bottom 0.15 eV above r²SCAN's, whose gap is 1.77 eV with the supercell's settings. These values leave out spin–orbit coupling, which narrows the ground state's gap by 0.02 eV. Unless it is said below, a deep level stays put while those edges move, so its depth changes by that edge's shift.", "The level (0/−1) is shallow: no deeper state of its hole was found by a search that began in PBEsol, and a hydrogen-like model with a calculated band mass of 0.5 free-electron masses binds it by roughly 0.034 eV. No positive state was found to be stable in the gap (though the crossing (+1/−1) lies only 0.30 eV inside the valence band).", "At a charge of −1, its 4 nearest S (at first 2.56 to 2.64 Å away) move about 0.05 Å inwards.", "At a charge of +1 it or the atoms near it can rearrange, but the best such structure that was found misses being stable by 0.63 eV where it comes nearest: one S atom nearby moves 1.2 Å, and then has 1 S at 2.10 Å and 1 Ge at 2.37 Å, while one other S atom moves 0.7 Å.", "These energies put the crystal 11 meV per atom above its competing phases of other formulas, which is within the functional's error, so it is taken as level with them, which narrows the chemical potentials' range or fixes them.", "With the Fermi level less than 0.93 eV below the conduction-band bottom its energy is below zero, so it would form until it had pushed the Fermi level back."], "on_the_method": {"known_error": "This sort of defect wasn't checked systematically, but donors' levels deeper than 0.1 eV were 0.4 eV from measured ones on average, and anion vacancies' 0.6 eV; formation energies were 0.5 eV off for Schottky and Frenkel pairs, nearly all in halides, and a like calculation of neutral oxygen vacancies was 0.8 eV off."}}, "run_times": {"this_property": ["Our DFT code, r²SCAN single point (16 atoms, 24 k-points): 12 s on 4 vCPUs (AMD EPYC).", "Our DFT code, HSE06 single point with band energies (16 atoms, 24 k-points, bands at 9 k-points): 3.4 min on 16 vCPUs (AMD EPYC).", "Our DFT code, r²SCAN single point with band energies (16 atoms, 64 k-points, bands at 4 k-points): 21 s on 4 vCPUs (Intel Xeon).", "Our DFT code, r²SCAN DFPT Γ-point phonons, permittivity and Born charges with their ground state (16 atoms, 36 k-points, 567-point k-mesh for the density and further k-points of its own for the field's response): 5.6 min on 16 vCPUs (AMD EPYC).", "pydefect, finite-size charge corrections, 7 runs: 1 to 3 s each on 4 vCPUs (AMD EPYC), summing to 14 s.", "Its runs, timed or not, include those on the perfect crystal, and any on an element, but not those behind its hull of competing phases."]}}